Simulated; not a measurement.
{"formula": "YPd6Sn4", "space_group": "P-6m2", "property": "electric field gradients and quadrupole couplings", "method": {"name": "r²SCAN", "program": "our DFT code", "known_error": "In our tests on 74 crystals, 83 quadrupole couplings of various elements lay typically 10% from the measured ones, and within 25% four times in five, though small ones can be far off."}, "notes": ["The gradients are for atoms at rest. Vzz is the tensor's principal value of largest size. A coupling is the size of eQVzz/h, for the isotope's tabulated quadrupole moment Q (Stone, IAEA, INDC(NDS)-0833, 2021). A site's number counts its element's sites in the structure's order.", "Spin–orbit coupling is left out, which can move the gradients at and beside Sn. In our tests it moved some heavy elements' by next to nothing, and Bi's in Bi₂Se₃ by over half."], "caution": "Some of these results are doubtful; see the notes after them.", "values": {"sites": {"Y": {"Vzz_1e21_V_per_m2": -4.09, "asymmetry": 0.0}, "Pd1": {"Vzz_1e21_V_per_m2": 2.53, "asymmetry": 0.42, "Vzz_axis": "along c", "isotope": "105Pd", "quadrupole_coupling_size_MHz": 40.4, "highest_NQR_line_MHz": 11.7}, "Pd2": {"Vzz_1e21_V_per_m2": -3.65, "asymmetry": 0.22, "Vzz_axis": "at right angles to c", "isotope": "105Pd", "quadrupole_coupling_size_MHz": 58.2, "highest_NQR_line_MHz": 17.3}, "Sn1": {"Vzz_1e21_V_per_m2": -5.44, "asymmetry": 0.0}, "Sn2": {"Vzz_1e21_V_per_m2": 10.3, "asymmetry": 0.57}}}, "structure": {"cell": {"a": 7.672, "c": 4.113}, "sites": [["Y", "1a", 0, 0, 0], ["Pd", "3j", 0.5368, 0.4632, 0], ["Pd", "3k", 0.2014, 0.7986, 0.5], ["Sn", "1c", "1/3", "2/3", 0], ["Sn", "3k", 0.8101, 0.1899, 0.5]], "relaxed_in": "r²SCAN", "starting_structure": "a guess, made by putting other elements into a known structure and scaling its cell"}, "ground_state": {"method": "r²SCAN", "program": "our DFT code", "energy_above_hull_meV_per_atom": 45, "magnetic_order": "none"}, "notes_on_the_results": {"notes": ["At Pd1, a coarser mesh of k-points changes the gradient by 6%.", "At Pd2, a coarser mesh of k-points changes the gradient by 5%.", "By Löwdin's projections, Pd1's d orbitals hold 9.36 electrons, and dxy + dx²−y² − (dxz + dyz)/2 − dz² is +0.05, with z along the axis of Vzz; Pd2's d orbitals hold 9.38 electrons, and dxy + dx²−y² − (dxz + dyz)/2 − dz² is +0.03, with z along the axis of Vzz. These counts move charge from anions to cations, so they compare only between sites with like neighbours, and to about 0.03 electron. A positive imbalance makes Vzz more positive, but uneven p orbitals, which aren't counted, often outweigh it.", "The gradient at Pd1 and Pd2 is what is left of large parts that cancel. In our repeats of gradients over 0.3 × 10²¹ V/m² that passed our other checks, our DFT code's and VASP's sizes differed by over a quarter at 3 of 36 sites of Pd and 12 of 55 of Pt.", "At Y, Sn1 and Sn2, a coarser mesh of k-points may change the gradient by up to a quarter, or by 0.04 × 10²¹ V/m² where it is small."]}, "run_times": {"this_property": ["Our DFT code, r²SCAN single point with electric field gradients (11 atoms, 1,296 k-points): 18 s on 16 vCPUs (AMD EPYC).", "Our DFT code, r²SCAN single point with electric field gradients (11 atoms, 588 k-points): 49 s on 4 vCPUs (Intel Xeon).", "Our DFT code, r²SCAN single point (11 atoms, 588 k-points): 66 s on 4 vCPUs (Intel Xeon).", "Together these used 12 vCPU-minutes."]}}